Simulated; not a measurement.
{"material": "ScNi on AlN(000-1)", "family": "contacts to nitride semiconductors", "design": {"semiconductor": "AlN", "face": "(000-1)", "contact": "ScNi"}, "name": "ScNi on AlN(000-1)", "semiconductor": "AlN", "semiconductor_face": "(000-1)", "contact": "ScNi", "contact_structure": "relaxed from COD 1523178", "contact_space_group": "Pm-3m", "spin": "none, so any magnetic order is left out", "terminating_element": null, "segregated_element": null, "method": "Periodic cells of alternating semiconductor and contact, each with two interfaces and its own orientation of the contact, which takes the strain. The learned potential PET-MAD chose each cell's endings and arrangement. Our DFT code then relaxed all but the semiconductor's middle in r²SCAN (PAW, 480 eV). A barrier joins r²SCAN's Fermi level to the bulk's HSE06 band edges through the electrostatic potential in that middle, with spin–orbit coupling in the valence edge. It is the named face's, and the interface energy is the mean of that face's and the opposite one's. The interface energy is against the bulk semiconductor and the strained contact, whose strain energy is the learned potential's, at the chemical potentials given, which are in the middle of any range that is left free, and against the pure element for any added atoms. That with no reservoir has each cell at the potentials that favour it least, of those that the two crystals allow. A relaxation has settled once its forces are under 0.12 eV/Å and the next step promises under 0.03 eV, or once they are under 0.35 eV/Å and two steps have gained under 0.03 eV.", "check_against_measurements": {"summary": "This method failed its comparison with measurements on such contacts. Against published electron barriers of 13 contacts on GaN and AlN, it was 1.16 eV off (root mean square), though studies of n-type and p-type layers differ by more than that among themselves. Within one study, the difference between two contacts was 1.00 eV off, which is worse than the 0.42 eV of predicting none. AlGaN₂, BN, most compounds and interface energies are unchecked. That comparison came before the search was made to favour stoichiometric faces, and a rerun of most of its cases was still worse than predicting none. The calculated gaps of GaN and AlN are 3.15 and 5.61 eV, against a measured 3.43 (Liu et al., MRS Proceedings) and 6.02 (Physical Review B 82, 075208, 2010). So these values are this method's, and aren't known to be a real contact's.", "properties": {}}, "notes": ["on this polar face the barrier is rough, as the potential's slope in the semiconductor's middle is followed in a straight line to the face", "every interface is clean and at 0 K; the search lets the outer 3 to 4 Å of each crystal mix, which for a reactive metal can take up most or all of the contact, as that may be only 11 Å thick", "the search is short and can miss the lowest arrangement, and the barriers have no image lowering or band bending", "the k-mesh is shifted to leave out the zone's centre, so states at a band's very edge aren't sampled; a negative barrier means that the Fermi level lies in the band, and its size is rough", "VASP supplied the band edges' small steps from the k-mesh to the true extrema, and the spin–orbit shift", "in choosing the cells, any more or less N than a stoichiometric face has was priced at whichever end of the semiconductor's range of chemical potentials favours it least", "the search could add or remove outer atoms, so the element that meets the contact needn't be the one that usually ends this face"], "caution": "Some of these results are doubtful; see the notes after them.", "electron_barrier_eV": 1.51, "hole_barrier_eV": 4.09, "hse06_band_gap_eV": 5.61, "interface_energy_J_per_m2": 1.42, "interface_energy_with_no_reservoir_J_per_m2": 1.68, "values_are": "means over the cells", "cells_without_a_result": 0, "barrier_standard_error_eV": 0.37, "barrier_standard_error_is": "from these cells' scatter", "chemical_potentials_against_the_elements_eV": {"Al": -1.63, "N": -1.63, "Sc": -0.49, "Ni": -0.49}, "cells": [{"contact_face": "(111)", "contact_strains_percent": [6.6, 6.6], "area_angstrom2": 58.5, "formula": "Al63N63Ni20Sc24", "electron_barrier_eV": 1.14, "hole_barrier_eV": 4.47, "interface_energy_J_per_m2": 1.19, "rough_electron_barrier_at_the_opposite_face_eV": 3.16, "k_mesh": [4, 4, 1], "largest_force_eV_per_angstrom": 0.05, "relaxation_settled": true, "thickest_mixed_layer_angstrom": 2.5, "contact_atoms": 44, "contact_atoms_over_3.6_angstrom_from_the_semiconductors": 22, "structure_from_the_learned_potential": {"lattice_angstrom": [[6.212, 5.38, 0.0], [-7.765, 2.69, 0.0], [-6.353, -0.83, 35.208]], "species": ["Ni", "Ni", "Ni", "Sc", "Sc", "Sc", "Al", "Ni", "Ni", "Al", "Sc", "Ni", "Sc", "Sc", "Al", "Al", "Al", "Al", "Al", "N", "N", "N", "N", "N", "N", "N", "Al", "Al", "Al", "Al", "Al", "Al", "Al", "N", "N", "N", "N", "N", "N", "N", "Al", "Al", "Al", "Al", "Al", "Al", "Al", "N", "N", "N", "N", "N", "N", "N", "Al", "Al", "Al", "Al", "Al", "Al", "Al", "N", "N", "N", "N", "N", "N", "N", "Al", "Al", "Al", "Al", "Al", "Al", "Al", "N", "N", "N", "N", "N", "N", "N", "Al", "Al", "Al", "Al", "Al", "Al", "Al", "N", "N", "N", "N", "N", "N", "N", "Al", "Al", "Al", "Al", "Al", "Al", "Al", "N", "N", "N", "N", "N", "N", "N", "Al", "Al", "Al", "Al", "Al", "Al", "Al", "N", "N", "N", "N", "N", "N", "N", "Al", "Al", "Al", "Al", "Al", "Al", "Al", "N", "N", "N", "N", "N", "N", "N", "Sc", "Sc", "Sc", "Sc", "Ni", "Sc", "Sc", "Ni", "Ni", "Ni", "Ni", "Sc", "Sc", "Sc", "Ni", "Ni", "Ni", "Sc", "Sc", "Sc", "Ni", "Ni", "Ni", "Sc", "Sc", "Sc", "Ni", "Ni", "Ni", "Sc", "Sc", "Sc"], "cartesian_positions_angstrom": [[0.459, 5.924, -14.979], [-4.141, 5.193, -15.154], [-1.289, 1.906, -14.598], [0.734, 3.472, -14.045], [-1.915, 6.646, -13.874], [-3.022, 3.425, -13.453], [3.25, 3.418, -12.906], [-0.832, 4.798, -12.662], [3.912, 5.726, -12.698], [-0.052, 1.176, -12.707], [1.347, 6.376, -12.622], [-5.446, 3.907, -12.454], [-1.541, 2.629, -10.535], [-3.077, 5.398, -10.516], [1.572, 2.665, -10.291], [3.138, 5.364, -10.312], [-4.698, 2.799, -10.284], [-0.057, 5.324, -10.255], [0.02, 0.016, -10.163], [1.534, 6.307, -9.901], [3.032, 3.631, -9.665], [0.067, 3.574, -9.656], [-3.139, 3.555, -9.646], [-1.474, 6.33, -9.625], [-1.561, 0.798, -9.595], [-6.224, 3.617, -9.59], [1.546, 6.286, -7.81], [3.099, 3.594, -7.767], [0.015, 3.572, -7.754], [-3.093, 3.587, -7.761], [-1.557, 6.288, -7.735], [-1.561, 0.895, -7.718], [-6.211, 3.595, -7.694], [0.01, 5.382, -7.206], [3.076, 5.392, -7.192], [-4.65, 2.677, -7.189], [-3.112, 5.383, -7.179], [-1.542, 2.694, -7.165], [1.564, 2.693, -7.147], [-0.002, 0.005, -7.142], [-4.65, 2.681, -5.269], [-3.105, 5.383, -5.267], [-1.552, 2.694, -5.262], [0.007, 5.373, -5.278], [-0.005, 0.001, -5.246], [1.559, 2.696, -5.252], [3.095, 5.384, -5.274], [-6.206, 3.583, -4.685], [3.112, 3.594, -4.681], [-3.106, 3.59, -4.686], [-1.545, 6.272, -4.688], [-1.562, 0.901, -4.683], [-0.001, 3.584, -4.681], [1.546, 6.275, -4.682], [-6.212, 3.586, -2.781], [3.106, 3.586, -2.781], [-3.106, 3.586, -2.781], [-1.553, 6.276, -2.781], [-1.553, 0.897, -2.781], [0.0, 3.586, -2.781], [1.553, 6.276, -2.781], [-4.659, 2.69, -2.193], [-3.106, 5.38, -2.193], [-1.553, 2.69, -2.193], [0.0, 5.38, -2.193], [0.0, 0.0, -2.193], [1.553, 2.69, -2.193], [3.106, 5.38, -2.193], [-4.659, 2.69, -0.294], [-3.106, 5.38, -0.294], [-1.553, 2.69, -0.294], [0.0, 5.38, -0.294], [0.0, 0.0, -0.294], [1.553, 2.69, -0.294], [3.106, 5.38, -0.294], [-6.212, 3.586, 0.294], [3.106, 3.586, 0.294], [-3.106, 3.586, 0.294], [-1.553, 6.276, 0.294], [-1.553, 0.897, 0.294], [0.0, 3.586, 0.294], [1.553, 6.276, 0.294], [-6.212, 3.586, 2.193], [3.106, 3.586, 2.193], [-3.106, 3.586, 2.193], [-1.553, 6.276, 2.193], [-1.553, 0.897, 2.193], [0.0, 3.586, 2.193], [1.553, 6.276, 2.193], [-4.659, 2.69, 2.781], [-3.106, 5.38, 2.781], [-1.553, 2.69, 2.781], [0.0, 5.38, 2.781], [0.0, 0.0, 2.781], [1.553, 2.69, 2.781], [3.106, 5.38, 2.781], [-4.656, 2.693, 4.663], [-3.106, 5.381, 4.663], [-1.549, 2.685, 4.664], [-0.001, 5.378, 4.666], [0.001, 0.007, 4.663], [1.553, 2.687, 4.664], [3.105, 5.378, 4.66], [-6.209, 3.585, 5.299], [3.103, 3.587, 5.29], [-3.101, 3.586, 5.286], [-1.555, 6.284, 5.281], [-1.558, 0.891, 5.298], [0.001, 3.582, 5.294], [1.555, 6.278, 5.283], [-1.558, 6.286, 7.146], [-1.568, 0.885, 7.168], [1.557, 6.276, 7.15], [-0.001, 3.579, 7.164], [-3.096, 3.585, 7.153], [3.097, 3.589, 7.159], [-6.201, 3.594, 7.171], [-0.005, 5.389, 7.762], [-7.762, 2.698, 7.791], [-1.553, 2.672, 7.804], [-3.109, 5.385, 7.788], [3.09, 5.369, 7.83], [-4.643, 2.687, 7.797], [1.557, 2.695, 7.816], [0.024, 5.395, 9.599], [0.002, 0.038, 9.643], [-1.541, 2.626, 9.669], [-3.126, 5.378, 9.629], [3.05, 5.379, 9.713], [1.539, 2.709, 9.686], [-4.579, 2.691, 9.655], [-3.063, 3.597, 10.376], [-1.588, 0.839, 10.381], [-1.547, 6.294, 10.324], [-6.154, 3.573, 10.343], [-0.021, 3.634, 10.306], [3.106, 3.571, 10.418], [1.513, 6.291, 10.382], [1.38, 4.308, 12.434], [0.106, 7.205, 11.926], [-1.536, 4.451, 11.84], [4.785, 4.452, 11.986], [0.233, 1.684, 11.797], [-2.719, 1.737, 12.601], [2.956, 1.83, 12.165], [-0.472, 5.705, 13.772], [3.537, 4.615, 13.961], [-0.681, 3.131, 13.619], [-4.766, 2.716, 13.929], [0.279, 0.814, 14.239], [1.821, 5.842, 15.209], [-2.979, 4.759, 14.699], [-0.858, 6.77, 15.789], [2.085, 2.801, 14.905], [-2.256, 1.934, 15.18], [-0.27, 3.918, 15.987], [-5.192, 3.164, 16.463], [4.587, 4.941, 16.547], [0.154, 1.534, 16.696], [2.221, 5.916, 17.862], [-2.771, 5.088, 17.27], [-0.523, 6.177, 18.236], [2.312, 3.17, 17.734], [-2.31, 2.501, 17.679], [-0.111, 3.576, 18.729], [-4.812, 2.764, 18.875], [4.191, 4.555, 19.157], [0.023, 0.921, 19.146], [1.734, 5.114, 20.224], [-3.179, 4.659, 19.938]]}, "structure_relaxed_in_r2scan": {"lattice_angstrom": [[6.212, 5.38, 0.0], [-7.765, 2.69, 0.0], [-6.387, -0.772, 35.113]], "species": ["Ni", "Ni", "Ni", "Sc", "Sc", "Sc", "Al", "Ni", "Ni", "Al", "Sc", "Ni", "Sc", "Sc", "Al", "Al", "Al", "Al", "Al", "N", "N", "N", "N", "N", "N", "N", "Al", "Al", "Al", "Al", "Al", "Al", "Al", "N", "N", "N", "N", "N", "N", "N", "Al", "Al", "Al", "Al", "Al", "Al", "Al", "N", "N", "N", "N", "N", "N", "N", "Al", "Al", "Al", "Al", "Al", "Al", "Al", "N", "N", "N", "N", "N", "N", "N", "Al", "Al", "Al", "Al", "Al", "Al", "Al", "N", "N", "N", "N", "N", "N", "N", "Al", "Al", "Al", "Al", "Al", "Al", "Al", "N", "N", "N", "N", "N", "N", "N", "Al", "Al", "Al", "Al", "Al", "Al", "Al", "N", "N", "N", "N", "N", "N", "N", "Al", "Al", "Al", "Al", "Al", "Al", "Al", "N", "N", "N", "N", "N", "N", "N", "Al", "Al", "Al", "Al", "Al", "Al", "Al", "N", "N", "N", "N", "N", "N", "N", "Sc", "Sc", "Sc", "Sc", "Ni", "Sc", "Sc", "Ni", "Ni", "Ni", "Ni", "Sc", "Sc", "Sc", "Ni", "Ni", "Ni", "Sc", "Sc", "Sc", "Ni", "Ni", "Ni", "Sc", "Sc", "Sc", "Ni", "Ni", "Ni", "Sc", "Sc", "Sc"], "cartesian_positions_angstrom": [[0.425, 5.894, -14.991], [-4.005, 5.047, -15.293], [-1.23, 1.736, -14.609], [0.541, 3.478, -13.744], [-2.05, 6.691, -14.296], [-2.916, 3.373, -13.504], [3.297, 3.305, -13.081], [-0.945, 5.044, -12.716], [3.845, 5.651, -12.75], [-0.06, 0.943, -12.694], [1.27, 6.457, -12.656], [-5.464, 3.9, -12.426], [-1.527, 2.613, -10.561], [-3.096, 5.404, -10.556], [1.572, 2.655, -10.3], [3.12, 5.382, -10.37], [-4.684, 2.788, -10.288], [-0.071, 5.31, -10.32], [0.028, 0.015, -10.134], [1.513, 6.3, -9.856], [3.029, 3.64, -9.678], [0.068, 3.572, -9.66], [-3.126, 3.558, -9.655], [-1.485, 6.316, -9.63], [-1.563, 0.797, -9.594], [-6.212, 3.61, -9.574], [1.54, 6.277, -7.847], [3.1, 3.596, -7.796], [0.013, 3.573, -7.778], [-3.094, 3.588, -7.784], [-1.553, 6.278, -7.756], [-1.565, 0.897, -7.734], [-6.202, 3.596, -7.701], [0.009, 5.377, -7.191], [3.077, 5.39, -7.184], [-4.646, 2.671, -7.18], [-3.112, 5.384, -7.177], [-1.545, 2.697, -7.161], [1.564, 2.698, -7.145], [-0.001, 0.001, -7.144], [-4.651, 2.68, -5.281], [-3.11, 5.381, -5.282], [-1.55, 2.695, -5.273], [0.007, 5.38, -5.288], [-0.001, -0.001, -5.26], [1.557, 2.697, -5.264], [3.095, 5.382, -5.286], [-6.206, 3.586, -4.676], [3.11, 3.593, -4.671], [-3.107, 3.588, -4.675], [-1.551, 6.27, -4.677], [-1.558, 0.898, -4.676], [0.001, 3.591, -4.671], [1.551, 6.275, -4.67], [-6.212, 3.586, -2.781], [3.106, 3.586, -2.781], [-3.106, 3.586, -2.781], [-1.553, 6.276, -2.781], [-1.553, 0.897, -2.781], [0.0, 3.586, -2.781], [1.553, 6.276, -2.781], [-4.659, 2.69, -2.193], [-3.106, 5.38, -2.193], [-1.553, 2.69, -2.193], [0.0, 5.38, -2.193], [0.0, 0.0, -2.193], [1.553, 2.69, -2.193], [3.106, 5.38, -2.193], [-4.659, 2.69, -0.294], [-3.106, 5.38, -0.294], [-1.553, 2.69, -0.294], [0.0, 5.38, -0.294], [0.0, 0.0, -0.294], [1.553, 2.69, -0.294], [3.106, 5.38, -0.294], [-6.212, 3.586, 0.294], [3.106, 3.586, 0.294], [-3.106, 3.586, 0.294], [-1.553, 6.276, 0.294], [-1.553, 0.897, 0.294], [0.0, 3.586, 0.294], [1.553, 6.276, 0.294], [-6.212, 3.586, 2.193], [3.106, 3.586, 2.193], [-3.106, 3.586, 2.193], [-1.553, 6.276, 2.193], [-1.553, 0.897, 2.193], [0.0, 3.586, 2.193], [1.553, 6.276, 2.193], [-4.659, 2.69, 2.781], [-3.106, 5.38, 2.781], [-1.553, 2.69, 2.781], [0.0, 5.38, 2.781], [0.0, 0.0, 2.781], [1.553, 2.69, 2.781], [3.106, 5.38, 2.781], [-4.657, 2.69, 4.674], [-3.108, 5.38, 4.673], [-1.553, 2.686, 4.676], [-0.0, 5.378, 4.677], [-0.001, 0.002, 4.675], [1.553, 2.688, 4.675], [3.106, 5.378, 4.671], [-6.21, 3.585, 5.277], [3.104, 3.587, 5.277], [-3.103, 3.587, 5.276], [-1.557, 6.278, 5.27], [-1.557, 0.893, 5.281], [-0.0, 3.582, 5.275], [1.557, 6.276, 5.27], [-1.56, 6.282, 7.16], [-1.565, 0.887, 7.178], [1.561, 6.275, 7.159], [-0.003, 3.577, 7.17], [-3.097, 3.586, 7.169], [3.1, 3.589, 7.17], [-6.204, 3.586, 7.172], [-0.003, 5.386, 7.722], [-7.762, 2.695, 7.762], [-1.553, 2.677, 7.772], [-3.112, 5.383, 7.769], [3.094, 5.37, 7.796], [-4.647, 2.688, 7.764], [1.556, 2.688, 7.772], [0.014, 5.392, 9.589], [-0.001, 0.017, 9.644], [-1.544, 2.637, 9.672], [-3.123, 5.38, 9.655], [3.064, 5.374, 9.716], [1.544, 2.705, 9.663], [-4.585, 2.682, 9.648], [-3.067, 3.587, 10.305], [-1.577, 0.846, 10.315], [-1.539, 6.286, 10.271], [-6.168, 3.574, 10.285], [-0.008, 3.629, 10.238], [3.091, 3.57, 10.369], [1.515, 6.279, 10.307], [1.409, 4.292, 12.332], [0.17, 7.207, 11.935], [-1.54, 4.493, 11.88], [4.81, 4.394, 12.039], [0.27, 1.682, 11.758], [-2.674, 1.713, 12.601], [3.039, 1.814, 12.106], [-0.523, 5.756, 13.78], [3.504, 4.672, 13.958], [-0.61, 3.097, 13.55], [-4.696, 2.806, 13.928], [0.328, 0.751, 14.192], [1.797, 5.912, 15.1], [-3.041, 4.831, 14.722], [-0.918, 6.789, 15.828], [2.097, 2.748, 14.763], [-2.233, 1.967, 15.134], [-0.267, 3.976, 15.864], [-5.23, 3.116, 16.554], [4.576, 5.068, 16.505], [0.183, 1.628, 16.559], [2.288, 5.966, 17.787], [-2.704, 5.283, 17.297], [-0.446, 6.11, 18.187], [2.386, 3.231, 17.574], [-2.314, 2.66, 17.594], [0.047, 3.542, 18.46], [-4.871, 2.628, 19.026], [4.219, 4.58, 19.085], [0.102, 0.853, 18.97], [1.74, 5.221, 20.155], [-3.376, 4.707, 19.857]]}}, {"contact_face": "(111)", "contact_strains_percent": [4.7, 4.7], "area_angstrom2": 75.2, "formula": "Al81N81Ni28Sc33", "electron_barrier_eV": 1.89, "hole_barrier_eV": 3.72, "interface_energy_J_per_m2": 1.64, "rough_electron_barrier_at_the_opposite_face_eV": 2.88, "k_mesh": [4, 4, 1], "largest_force_eV_per_angstrom": 0.102, "relaxation_settled": true, "thickest_mixed_layer_angstrom": 1.7, "contact_atoms": 61, "contact_atoms_over_3.6_angstrom_from_the_semiconductors": 39, "structure_from_the_learned_potential": {"lattice_angstrom": [[9.318, 0.0, 0.0], [4.659, 8.069, 0.0], [-4.545, -3.715, 36.666]], "species": ["Ni", "Ni", "Ni", "Ni", "Sc", "Sc", "Sc", "Sc", "Ni", "Ni", "Ni", "Ni", "Al", "Sc", "Sc", "Sc", "Al", "Al", "Al", "Al", "Al", "Al", "Al", "Al", "N", "N", "N", "N", "N", "N", "N", "N", "N", "Al", "Al", "Al", "Al", "Al", "Al", "Al", "Al", "Al", "N", "N", "N", "N", "N", "N", "N", "N", "N", "Al", "Al", "Al", "Al", "Al", "Al", "Al", "Al", "Al", "N", "N", "N", "N", "N", "N", "N", "N", "N", "Al", "Al", "Al", "Al", "Al", "Al", "Al", "Al", "Al", "N", "N", "N", "N", "N", "N", "N", "N", "N", "Al", "Al", "Al", "Al", "Al", "Al", "Al", "Al", "Al", "N", "N", "N", "N", "N", "N", "N", "N", "N", "Al", "Al", "Al", "Al", "Al", "Al", "Al", "Al", "Al", "N", "N", "N", "N", "N", "N", "N", "N", "N", "Al", "Al", "Al", "Al", "Al", "Al", "Al", "Al", "Al", "N", "N", "N", "N", "N", "N", "N", "N", "N", "Al", "Al", "Al", "Al", "Al", "Al", "Al", "Al", "Al", "N", "N", "N", "N", "N", "N", "N", "N", "N", "Al", "Al", "Al", "Al", "Al", "Al", "Al", "Al", "Al", "N", "N", "N", "N", "N", "N", "N", "N", "N", "Sc", "Sc", "Sc", "Sc", "Sc", "Sc", "Ni", "Ni", "Ni", "Ni", "Ni", "Ni", "Sc", "Sc", "Sc", "Sc", "Ni", "Ni", "Sc", "Sc", "Sc", "Sc", "Ni", "Ni", "Ni", "Ni", "Sc", "Sc", "Sc", "Sc", "Ni", "Ni", "Ni", "Ni", "Sc", "Sc", "Sc", "Sc", "Ni", "Ni", "Ni", "Ni", "Sc", "Sc", "Sc", "Sc"], "cartesian_positions_angstrom": [[12.009, 8.29, -14.779], [5.557, 4.38, -14.78], [10.283, 4.298, -14.673], [2.968, 0.127, -14.362], [7.418, 2.847, -13.779], [5.631, 6.801, -13.406], [3.015, 2.615, -13.375], [9.87, 6.871, -13.404], [12.11, 5.327, -12.826], [7.554, 5.227, -12.578], [5.454, 1.519, -12.54], [0.92, 1.244, -12.489], [5.186, 4.139, -12.53], [7.813, 0.226, -12.445], [9.776, 3.85, -12.389], [3.075, 0.025, -10.707], [7.718, 2.69, -10.425], [12.424, 5.381, -10.347], [6.234, 5.359, -10.253], [4.683, 2.684, -10.247], [6.11, 0.015, -10.209], [9.252, 5.473, -10.175], [1.628, 2.605, -10.187], [4.778, 8.063, -10.171], [9.345, 3.598, -9.841], [7.774, 0.856, -9.814], [4.666, 6.26, -9.67], [3.126, 3.593, -9.66], [10.862, 6.285, -9.657], [6.239, 3.569, -9.645], [7.717, 6.29, -9.613], [4.634, 0.93, -9.622], [1.579, 0.893, -9.542], [9.322, 3.584, -7.8], [7.767, 0.889, -7.796], [3.118, 3.597, -7.741], [4.656, 6.261, -7.746], [6.218, 3.582, -7.744], [10.878, 6.275, -7.736], [7.745, 6.3, -7.725], [4.633, 0.9, -7.73], [1.578, 0.886, -7.678], [7.784, 2.678, -7.222], [9.312, 5.371, -7.209], [6.215, 0.009, -7.201], [13.967, 8.063, -7.191], [10.868, 2.706, -7.19], [12.424, 5.381, -7.169], [6.207, 5.374, -7.165], [4.661, 2.694, -7.164], [7.775, 8.066, -7.113], [-0.006, -0.003, -5.269], [10.869, 2.698, -5.268], [12.425, 5.38, -5.26], [7.771, 8.067, -5.232], [4.662, 2.691, -5.26], [6.211, 5.376, -5.26], [10.874, 8.073, -5.274], [7.772, 2.685, -5.282], [9.316, 5.375, -5.277], [7.764, 0.897, -4.693], [9.315, 3.586, -4.693], [10.866, 6.278, -4.697], [1.548, 0.9, -4.692], [3.106, 3.585, -4.686], [4.659, 6.276, -4.686], [4.666, 0.898, -4.681], [6.22, 3.581, -4.693], [7.767, 6.268, -4.683], [7.765, 0.897, -2.781], [9.318, 3.586, -2.781], [10.871, 6.276, -2.781], [1.553, 0.897, -2.781], [3.106, 3.586, -2.781], [4.659, 6.276, -2.781], [4.659, 0.897, -2.781], [6.212, 3.586, -2.781], [7.765, 6.276, -2.781], [0.0, 0.0, -2.193], [10.871, 2.69, -2.193], [12.424, 5.38, -2.193], [7.765, 8.069, -2.193], [4.659, 2.69, -2.193], [6.212, 5.38, -2.193], [10.871, 8.069, -2.193], [7.765, 2.69, -2.193], [9.318, 5.38, -2.193], [0.0, 0.0, -0.294], [10.871, 2.69, -0.294], [12.424, 5.38, -0.294], [7.765, 8.069, -0.294], [4.659, 2.69, -0.294], [6.212, 5.38, -0.294], [10.871, 8.069, -0.294], [7.765, 2.69, -0.294], [9.318, 5.38, -0.294], [7.765, 0.897, 0.294], [9.318, 3.586, 0.294], [10.871, 6.276, 0.294], [1.553, 0.897, 0.294], [3.106, 3.586, 0.294], [4.659, 6.276, 0.294], [4.659, 0.897, 0.294], [6.212, 3.586, 0.294], [7.765, 6.276, 0.294], [7.765, 0.897, 2.193], [9.318, 3.586, 2.193], [10.871, 6.276, 2.193], [1.553, 0.897, 2.193], [3.106, 3.586, 2.193], [4.659, 6.276, 2.193], [4.659, 0.897, 2.193], [6.212, 3.586, 2.193], [7.765, 6.276, 2.193], [0.0, 0.0, 2.781], [10.871, 2.69, 2.781], [12.424, 5.38, 2.781], [7.765, 8.069, 2.781], [4.659, 2.69, 2.781], [6.212, 5.38, 2.781], [10.871, 8.069, 2.781], [7.765, 2.69, 2.781], [9.318, 5.38, 2.781], [0.001, -0.001, 4.667], [10.871, 2.69, 4.67], [12.426, 5.38, 4.667], [7.761, 8.065, 4.665], [4.661, 2.695, 4.665], [6.213, 5.38, 4.67], [10.874, 8.068, 4.664], [7.768, 2.694, 4.666], [9.316, 5.375, 4.666], [7.768, 0.902, 5.279], [9.318, 3.586, 5.297], [10.867, 6.27, 5.28], [1.55, 0.895, 5.283], [3.106, 3.59, 5.284], [4.661, 6.275, 5.299], [4.657, 0.897, 5.255], [6.216, 3.589, 5.294], [7.764, 6.271, 5.295], [4.661, 0.895, 7.115], [7.766, 0.909, 7.153], [10.862, 6.268, 7.154], [3.104, 3.595, 7.159], [1.544, 0.894, 7.158], [6.219, 3.588, 7.174], [7.767, 6.268, 7.174], [9.322, 3.584, 7.18], [4.655, 6.278, 7.182], [6.211, 0.0, 7.724], [4.659, 2.679, 7.753], [3.114, 0.005, 7.75], [1.566, 2.682, 7.782], [13.962, 8.07, 7.802], [12.416, 5.391, 7.803], [9.313, 5.374, 7.824], [7.767, 2.697, 7.823], [6.212, 5.378, 7.835], [10.883, 8.064, 9.572], [4.62, 2.637, 9.602], [3.13, 0.062, 9.598], [1.61, 2.659, 9.657], [9.265, 0.047, 9.675], [12.359, 5.403, 9.676], [6.249, 5.358, 9.708], [9.336, 5.321, 9.711], [7.825, 2.705, 9.71], [3.144, 3.608, 10.303], [1.553, 0.853, 10.303], [4.709, 0.866, 10.319], [9.39, 3.545, 10.343], [10.838, 6.339, 10.344], [7.695, 0.896, 10.343], [6.149, 3.546, 10.389], [7.766, 6.351, 10.384], [4.653, 6.281, 10.442], [4.533, 4.315, 11.886], [6.288, 7.358, 11.876], [6.27, 1.835, 11.89], [9.302, 7.118, 11.874], [12.406, 7.179, 12.367], [10.124, 3.11, 12.401], [3.388, 1.624, 13.508], [8.031, 1.691, 13.642], [10.265, 5.628, 13.638], [5.194, 5.96, 13.715], [5.347, 3.138, 14.12], [7.764, 7.209, 14.1], [7.662, 4.526, 14.084], [5.592, 0.333, 14.467], [3.007, 4.45, 14.527], [0.822, 0.528, 14.521], [9.87, 3.257, 15.084], [12.552, 7.155, 15.13], [3.273, 1.761, 15.952], [5.474, 5.689, 16.11], [7.702, 1.894, 16.113], [9.962, 5.781, 16.113], [5.451, 0.434, 17.018], [7.786, 4.456, 16.862], [0.719, 0.378, 16.971], [3.091, 4.412, 17.062], [10.164, 3.065, 17.738], [12.405, 7.106, 17.76], [5.376, 3.093, 17.923], [7.724, 7.201, 17.711], [3.08, 1.757, 18.623], [5.468, 5.793, 18.693], [7.673, 1.708, 18.692], [10.129, 5.763, 18.748], [7.841, 4.468, 19.442], [5.429, 0.327, 19.546], [3.041, 4.508, 19.642], [0.728, 0.422, 19.464], [10.253, 3.099, 20.491], [12.283, 7.169, 20.512], [5.587, 3.137, 20.534], [7.594, 7.085, 20.305], [5.29, 5.828, 21.304], [3.266, 1.803, 21.274], [10.037, 5.786, 21.519], [7.923, 1.868, 21.349]]}, "structure_relaxed_in_r2scan": {"lattice_angstrom": [[9.318, 0.0, 0.0], [4.659, 8.069, 0.0], [-4.524, -3.712, 36.629]], "species": ["Ni", "Ni", "Ni", "Ni", "Sc", "Sc", "Sc", "Sc", "Ni", "Ni", "Ni", "Ni", "Al", "Sc", "Sc", "Sc", "Al", "Al", "Al", "Al", "Al", "Al", "Al", "Al", "N", "N", "N", "N", "N", "N", "N", "N", "N", "Al", "Al", "Al", "Al", "Al", "Al", "Al", "Al", "Al", "N", "N", "N", "N", "N", "N", "N", "N", "N", "Al", "Al", "Al", "Al", "Al", "Al", "Al", "Al", "Al", "N", "N", "N", "N", "N", "N", "N", "N", "N", "Al", "Al", "Al", "Al", "Al", "Al", "Al", "Al", "Al", "N", "N", "N", "N", "N", "N", "N", "N", "N", "Al", "Al", "Al", "Al", "Al", "Al", "Al", "Al", "Al", "N", "N", "N", "N", "N", "N", "N", "N", "N", "Al", "Al", "Al", "Al", "Al", "Al", "Al", "Al", "Al", "N", "N", "N", "N", "N", "N", "N", "N", "N", "Al", "Al", "Al", "Al", "Al", "Al", "Al", "Al", "Al", "N", "N", "N", "N", "N", "N", "N", "N", "N", "Al", "Al", "Al", "Al", "Al", "Al", "Al", "Al", "Al", "N", "N", "N", "N", "N", "N", "N", "N", "N", "Al", "Al", "Al", "Al", "Al", "Al", "Al", "Al", "Al", "N", "N", "N", "N", "N", "N", "N", "N", "N", "Sc", "Sc", "Sc", "Sc", "Sc", "Sc", "Ni", "Ni", "Ni", "Ni", "Ni", "Ni", "Sc", "Sc", "Sc", "Sc", "Ni", "Ni", "Sc", "Sc", "Sc", "Sc", "Ni", "Ni", "Ni", "Ni", "Sc", "Sc", "Sc", "Sc", "Ni", "Ni", "Ni", "Ni", "Sc", "Sc", "Sc", "Sc", "Ni", "Ni", "Ni", "Ni", "Sc", "Sc", "Sc", "Sc"], "cartesian_positions_angstrom": [[11.942, 8.314, -14.748], [5.332, 4.417, -14.717], [10.198, 4.347, -14.642], [2.972, 0.116, -14.26], [7.415, 2.899, -13.88], [5.526, 6.751, -13.329], [3.052, 2.69, -13.368], [9.918, 6.848, -13.363], [12.345, 5.304, -12.858], [7.59, 5.277, -12.558], [5.446, 1.497, -12.583], [1.022, 1.203, -12.477], [5.321, 4.065, -12.437], [7.844, 0.398, -12.417], [9.752, 3.796, -12.366], [3.08, 0.014, -10.708], [7.705, 2.712, -10.457], [12.424, 5.383, -10.369], [6.225, 5.374, -10.244], [4.668, 2.675, -10.24], [6.098, 0.006, -10.272], [9.247, 5.485, -10.238], [1.646, 2.592, -10.228], [4.789, 8.043, -10.219], [9.35, 3.601, -9.85], [7.773, 0.86, -9.838], [4.656, 6.256, -9.642], [3.123, 3.601, -9.644], [10.862, 6.282, -9.664], [6.229, 3.574, -9.639], [7.72, 6.287, -9.597], [4.638, 0.923, -9.608], [1.577, 0.887, -9.536], [9.326, 3.586, -7.845], [7.769, 0.887, -7.843], [3.114, 3.599, -7.754], [4.652, 6.264, -7.754], [6.216, 3.583, -7.754], [10.876, 6.276, -7.768], [7.749, 6.299, -7.736], [4.635, 0.895, -7.743], [1.575, 0.885, -7.698], [7.787, 2.676, -7.228], [9.315, 5.367, -7.199], [6.221, 0.009, -7.195], [13.962, 8.067, -7.179], [10.864, 2.706, -7.18], [12.418, 5.383, -7.155], [6.207, 5.376, -7.153], [4.66, 2.693, -7.155], [7.773, 8.066, -7.102], [-0.01, 0.0, -5.278], [10.865, 2.699, -5.279], [12.42, 5.381, -5.268], [7.77, 8.067, -5.237], [4.661, 2.691, -5.266], [6.211, 5.376, -5.265], [10.877, 8.073, -5.287], [7.775, 2.684, -5.301], [9.318, 5.372, -5.288], [7.764, 0.9, -4.68], [9.314, 3.586, -4.681], [10.865, 6.279, -4.682], [1.547, 0.901, -4.678], [3.105, 3.586, -4.674], [4.658, 6.278, -4.674], [4.668, 0.898, -4.67], [6.222, 3.58, -4.682], [7.768, 6.268, -4.671], [7.765, 0.897, -2.781], [9.318, 3.586, -2.781], [10.871, 6.276, -2.781], [1.553, 0.897, -2.781], [3.106, 3.586, -2.781], [4.659, 6.276, -2.781], [4.659, 0.897, -2.781], [6.212, 3.586, -2.781], [7.765, 6.276, -2.781], [0.0, 0.0, -2.193], [10.871, 2.69, -2.193], [12.424, 5.38, -2.193], [7.765, 8.069, -2.193], [4.659, 2.69, -2.193], [6.212, 5.38, -2.193], [10.871, 8.069, -2.193], [7.765, 2.69, -2.193], [9.318, 5.38, -2.193], [0.0, 0.0, -0.294], [10.871, 2.69, -0.294], [12.424, 5.38, -0.294], [7.765, 8.069, -0.294], [4.659, 2.69, -0.294], [6.212, 5.38, -0.294], [10.871, 8.069, -0.294], [7.765, 2.69, -0.294], [9.318, 5.38, -0.294], [7.765, 0.897, 0.294], [9.318, 3.586, 0.294], [10.871, 6.276, 0.294], [1.553, 0.897, 0.294], [3.106, 3.586, 0.294], [4.659, 6.276, 0.294], [4.659, 0.897, 0.294], [6.212, 3.586, 0.294], [7.765, 6.276, 0.294], [7.765, 0.897, 2.193], [9.318, 3.586, 2.193], [10.871, 6.276, 2.193], [1.553, 0.897, 2.193], [3.106, 3.586, 2.193], [4.659, 6.276, 2.193], [4.659, 0.897, 2.193], [6.212, 3.586, 2.193], [7.765, 6.276, 2.193], [0.0, 0.0, 2.781], [10.871, 2.69, 2.781], [12.424, 5.38, 2.781], [7.765, 8.069, 2.781], [4.659, 2.69, 2.781], [6.212, 5.38, 2.781], [10.871, 8.069, 2.781], [7.765, 2.69, 2.781], [9.318, 5.38, 2.781], [0.0, -0.001, 4.678], [10.87, 2.689, 4.682], [12.425, 5.38, 4.679], [7.761, 8.064, 4.678], [4.661, 2.695, 4.678], [6.212, 5.379, 4.68], [10.874, 8.067, 4.677], [7.768, 2.693, 4.678], [9.316, 5.376, 4.679], [7.768, 0.901, 5.266], [9.319, 3.586, 5.279], [10.869, 6.27, 5.267], [1.55, 0.894, 5.269], [3.106, 3.59, 5.269], [4.661, 6.275, 5.283], [4.658, 0.897, 5.242], [6.218, 3.59, 5.279], [7.764, 6.269, 5.28], [4.664, 0.894, 7.122], [7.767, 0.907, 7.163], [10.863, 6.27, 7.164], [3.107, 3.594, 7.167], [1.546, 0.893, 7.167], [6.222, 3.588, 7.181], [7.767, 6.266, 7.181], [9.324, 3.582, 7.184], [4.657, 6.277, 7.186], [6.212, 0.001, 7.703], [4.662, 2.68, 7.722], [3.115, 0.003, 7.718], [1.566, 2.683, 7.753], [13.964, 8.068, 7.775], [12.419, 5.39, 7.775], [9.315, 5.371, 7.79], [7.769, 2.696, 7.793], [6.211, 5.379, 7.811], [10.88, 8.066, 9.58], [4.628, 2.639, 9.594], [3.133, 0.053, 9.588], [1.611, 2.657, 9.655], [9.266, 0.04, 9.676], [12.364, 5.403, 9.676], [6.241, 5.361, 9.713], [9.334, 5.323, 9.704], [7.82, 2.702, 9.709], [3.148, 3.607, 10.25], [1.556, 0.85, 10.249], [4.702, 0.87, 10.257], [9.39, 3.545, 10.301], [10.84, 6.333, 10.292], [7.701, 0.895, 10.296], [6.154, 3.545, 10.335], [7.771, 6.348, 10.331], [4.651, 6.281, 10.408], [4.514, 4.303, 11.906], [6.296, 7.391, 11.898], [6.271, 1.843, 11.916], [9.305, 7.102, 11.892], [12.384, 7.193, 12.379], [10.106, 3.131, 12.406], [3.39, 1.62, 13.459], [8.056, 1.717, 13.629], [10.264, 5.616, 13.633], [5.168, 5.981, 13.686], [5.337, 3.16, 14.108], [7.744, 7.23, 14.08], [7.663, 4.546, 14.064], [5.556, 0.34, 14.429], [3.003, 4.462, 14.511], [0.793, 0.517, 14.517], [9.875, 3.25, 15.081], [12.507, 7.154, 15.145], [3.247, 1.774, 15.929], [5.458, 5.701, 16.073], [7.677, 1.892, 16.072], [9.969, 5.795, 16.093], [5.463, 0.411, 17.014], [7.776, 4.449, 16.851], [0.683, 0.429, 16.986], [3.074, 4.47, 17.06], [10.148, 3.087, 17.739], [12.41, 7.134, 17.776], [5.366, 3.103, 17.872], [7.713, 7.202, 17.663], [3.09, 1.784, 18.592], [5.47, 5.792, 18.645], [7.683, 1.705, 18.634], [10.111, 5.787, 18.724], [7.81, 4.492, 19.419], [5.368, 0.352, 19.551], [3.031, 4.516, 19.636], [0.779, 0.444, 19.48], [10.187, 3.121, 20.484], [12.29, 7.239, 20.492], [5.468, 3.173, 20.492], [7.613, 7.042, 20.228], [5.268, 5.828, 21.275], [3.189, 1.865, 21.298], [10.061, 5.776, 21.508], [7.818, 1.91, 21.264]]}}], "notes_on_the_results": {"notes": ["in all of its cells the two crystals have mixed, so the interface isn't abrupt: the barrier there is that of the mixed layer found, and not of the contact's own crystal and face, and the interface energy includes the heat of that reaction, as far as this thin cell and short search let it go", "the search could add or remove atoms at the chemical potentials given, as if from a reservoir, and the interface energy includes what that gained; had the two crystals been their only source, with pure elements left over, the same cells would give 1.68 J/m², or less if those elements reacted in turn", "in cell 1 the thin contact has sheared, changed its structure or lost its order, as most atoms in its middle have left its crystal's sites, and the interface energy includes what that gained"]}, "run_times": ["structure search with the learned potential PET-MAD, 2 runs (170 to 223 atoms): 1,054 to 1,482 s each on 16 vCPUs (AMD EPYC).", "r²SCAN relaxation in our DFT code, 2 runs (170 to 223 atoms): 246 to 261 s each on 16 vCPUs (AMD EPYC, Intel Xeon).", "r²SCAN single point in our DFT code (170 atoms): 637 s on 16 vCPUs (AMD EPYC).", "r²SCAN single point in our DFT code (223 atoms): 280 s on 16 vCPUs (AMD EPYC)."]}